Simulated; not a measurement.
{"material": "amorphous SiO₂/largely crystalline HfO₂ with an oxide layer of 75% Yb and 25% Ba", "family": "dipole layers between amorphous silica and largely crystalline hafnia", "design": {"dopant": "Ba", "codopant": "Yb", "share": 75}, "added_cations_1e14_per_cm2": {"Ba": 1.81, "Yb": 5.44}, "method": "Learned potentials made this structure. NEP89 quenched the two films, and PET-MAD relaxed them, and then, with every mass set to 25 u, melted the middle of the stack at 5000 K, held it at 3200 K for 4.5 ps, cooled it to 1400 K in 9 ps and then to 100 K, and relaxed it. r²SCAN in VASP at 420 eV (PAW, Γ point, dipole correction) then relaxed it for up to 12 steps, towards 0.12 eV/Å. Atoms tagged 0 stayed where the potentials put them, and those tagged 2 moved as one body. A threshold shift is the vacuum step of a blank, which is the same stack with a layer of HfO₂, less this stack's. The learned potential is poor for open 4f shells, so it melted Lu in place of Yb, and only the DFT relaxation tells the two apart. There Yb is trivalent, with its 4f electrons held in the core, so their levels are left out of the gap. Our DFT code has no PAW file of Eu, Gd or Yb with 4f in the core, so VASP calculated these cells. The undoped ones are our DFT code's.", "check_against_measurements": "This method missed its check: for six elements, differences between mean shifts were 0.32 V off, where 0.25 was allowed and predicting no change gives 0.44. That supports a large change's direction, and not its size. The other quantities are unchecked. No measured shift was compared for Ba. No measured shift was compared for Yb.", "limits": "There is no silicon channel, gate metal or fixed charge, and the layer was put at the interface by hand. The potentials have no explicit long-range electrostatics. PET-MAD's energies favour large dipoles more than r²SCAN's do, so it probably exaggerates differences between layers. The slab's free faces can set its gap. The melt's height is fixed by an assumed volume for each oxide, which the added thickness mostly repeats.", "note": "This is one small glass. Its step scatters from glass to glass by 0.6 to 1.2 V, depending on the layer, so only the mean of many is a prediction. A state's shares are of its weight inside VASP's PAW spheres, and another division would give other shares.", "zero_of_the_shifts": "The blank only adds HfO₂ to HfO₂, which should shift nothing, yet its vacuum step lies 0.26 ± 0.05 V from that of the stack with no layer, for an unknown cause. So the zero of these shifts is unsure by about that much, and those from the blank were mostly more negative than the measured ones.", "threshold_shift_of_all_cells_V": {"mean": -0.688, "standard_error": 0.084, "cells": 128, "mean_from_the_stack_with_no_layer": -0.423}, "r2SCAN": {"vacuum_step_hafnia_less_silica_eV": 0.482, "slab_gap_eV": 3.672, "highest_filled_state_shares": {"Si": 0.0, "O": 0.95, "Hf": 0.05, "Yb": 0.0, "Ba": 0.0}, "lowest_empty_state_shares": {"Si": 0.21, "O": 0.5, "Hf": 0.07, "Yb": 0.11, "Ba": 0.1}, "threshold_shift_V": -2.504, "largest_force_left_eV_per_angstrom": 0.154, "dopants": {"Ba": {"effective_coordination_number": 5.0, "oxygen_bond_angstrom": 2.701, "share_of_its_oxygens_on_Si": 0.5, "share_of_its_oxygens_on_Hf": 0.58}, "Yb": {"effective_coordination_number": 4.98, "oxygen_bond_angstrom": 2.188, "share_of_its_oxygens_on_Si": 0.42, "share_of_its_oxygens_on_Hf": 0.58}}, "Si_O_Si_bridges": 42, "oxygens_on_one_Si": 12, "O_O_bonds": 0}, "structure_from_the_learned_potentials": {"cell_angstrom": [10.5, 10.5, 29.0], "elements": "Si O O Si O O Si O O O O O O O O O O O Si Si O Si O O O O Si Si O O Si O O Si Si O Si O Si Si O O O O Si Si O O O O O O O Si Si O O O Si Si Si O O Si O O O Si O O O Si O Hf Hf O Hf O O O Hf O O Hf O O O O O O Hf Hf Hf O O O O Hf O Hf Hf O O Hf Hf O O Hf O Hf Hf O Hf O Hf O Hf O O O O O Hf O O Hf O O O Hf O O O O O O O O O O O Hf O Hf O O O O Yb O Ba O Yb Yb Yb Yb Ba O Yb O O O O", "tags": "1101100101110010011011110110010001000101000001111001001000110110100010101112221221122122211212112222111212211222211211112211221211212112212211121111111111111111111", "positions_angstrom": [[5.131, 9.766, 10.95], [3.774, 6.666, 9.748], [6.627, 9.704, 5.381], [9.228, 2.032, 13.034], [1.294, 5.16, 13.396], [6.718, 4.893, 7.575], [4.509, 2.993, 8.288], [5.859, 2.945, 9.198], [7.6, 8.615, 7.673], [9.949, 1.153, 11.856], [9.125, 5.865, 11.727], [6.411, 9.736, 9.926], [5.556, 5.339, 5.238], [1.045, 4.351, 5.898], [3.912, 9.854, 9.87], [8.348, 3.036, 8.238], [1.243, 9.675, 5.512], [7.487, 4.55, 10.234], [2.219, 4.956, 12.064], [0.204, 8.68, 6.288], [4.938, 8.257, 11.61], [4.989, 8.867, 15.48], [1.837, 0.316, 12.64], [5.505, 5.829, 11.88], [4.457, 6.346, 7.357], [8.385, 3.328, 12.359], [4.354, 6.759, 11.256], [7.862, 9.688, 6.458], [9.864, 2.401, 6.201], [1.668, 4.737, 10.543], [4.021, 10.445, 8.398], [7.293, 3.114, 5.79], [2.915, 6.08, 5.265], [0.942, 3.409, 9.859], [3.371, 5.82, 8.42], [4.822, 3.277, 6.708], [7.117, 3.914, 8.819], [8.946, 9.85, 9.497], [1.555, 5.878, 6.154], [8.8, 4.386, 11.189], [3.652, 4.265, 8.838], [3.831, 10.454, 5.277], [1.917, 5.953, 7.735], [3.85, 1.557, 8.487], [6.113, 4.17, 6.236], [0.986, 0.796, 11.384], [7.799, 7.541, 10.114], [8.38, 8.191, 12.623], [5.227, 0.428, 11.991], [1.891, 1.73, 6.13], [5.171, 9.845, 7.416], [1.553, 2.151, 10.65], [8.015, 0.734, 6.946], [0.844, 2.901, 6.635], [8.949, 7.431, 11.286], [9.223, 9.119, 5.78], [2.683, 10.059, 7.562], [0.941, 3.118, 8.248], [10.438, 9.208, 9.47], [7.625, 8.931, 9.271], [2.395, 0.167, 6.075], [6.686, 6.031, 15.001], [4.397, 7.812, 14.353], [8.362, 2.306, 6.767], [0.956, 10.23, 10.153], [4.749, 7.971, 5.358], [0.517, 7.113, 5.897], [4.431, 6.442, 5.743], [10.316, 7.931, 10.526], [0.293, 8.938, 7.895], [9.921, 3.694, 10.299], [5.069, 9.499, 5.817], [5.223, 7.981, 16.87], [6.47, 1.864, 19.653], [8.858, 9.292, 19.514], [3.689, 9.12, 21.943], [4.807, 7.372, 22.232], [6.172, 0.369, 23.704], [3.16, 9.261, 18.28], [3.688, 5.626, 21.943], [4.804, 0.371, 22.229], [3.076, 3.651, 12.543], [2.136, 7.314, 19.552], [7.47, 9.114, 23.332], [3.689, 2.123, 21.941], [10.019, 7.528, 20.195], [8.94, 5.618, 21.944], [6.216, 2.115, 21.746], [8.614, 0.365, 23.754], [3.497, 4.349, 15.264], [0.705, 5.864, 19.684], [2.222, 9.119, 23.336], [7.25, 7.201, 16.649], [3.365, 3.873, 23.756], [5.598, 1.726, 17.819], [4.562, 5.277, 17.936], [8.614, 3.863, 23.753], [4.804, 3.874, 22.229], [8.619, 7.367, 23.76], [7.467, 2.114, 23.33], [2.794, 4.344, 17.256], [10.339, 0.133, 20.188], [0.104, 9.13, 18.192], [2.219, 2.121, 23.331], [3.807, 7.307, 18.331], [0.923, 3.872, 23.705], [8.941, 9.114, 21.943], [1.451, 9.352, 19.673], [1.413, 8.13, 14.97], [10.058, 7.366, 22.235], [10.054, 3.866, 22.23], [0.97, 9.11, 21.752], [7.47, 5.616, 23.332], [10.294, 0.045, 15.39], [3.92, 0.689, 18.313], [3.371, 7.374, 23.762], [1.32, 2.465, 19.552], [8.922, 7.809, 15.696], [2.431, 6.444, 16.885], [2.302, 0.683, 19.682], [6.218, 9.113, 21.748], [6.177, 7.367, 23.706], [10.389, 1.969, 16.078], [10.233, 5.87, 17.942], [6.173, 3.87, 23.704], [2.219, 5.622, 23.335], [1.959, 1.629, 15.353], [0.966, 2.115, 21.748], [4.967, 3.722, 20.153], [1.948, 3.332, 14.358], [6.217, 5.617, 21.747], [8.687, 2.948, 16.371], [0.967, 5.615, 21.75], [10.269, 3.951, 20.1], [4.886, 0.564, 20.048], [3.365, 0.373, 23.754], [8.939, 2.114, 21.94], [6.566, 8.976, 14.954], [0.928, 7.366, 23.711], [0.924, 0.371, 23.705], [2.88, 2.402, 17.953], [5.998, 5.223, 19.496], [5.02, 7.043, 19.893], [10.055, 0.366, 22.23], [3.014, 6.406, 12.166], [8.151, 1.129, 13.794], [7.279, 5.527, 17.764], [4.032, 10.126, 15.702], [0.248, 7.62, 16.724], [2.05, 4.412, 19.162], [5.522, 2.848, 11.977], [7.776, 0.433, 19.545], [2.011, 10.167, 14.626], [2.7, 6.542, 14.657], [6.377, 7.199, 13.373], [8.627, 9.585, 14.398], [6.257, 3.634, 16.028], [10.408, 2.654, 13.976], [9.071, 4.043, 18.172], [1.07, 3.904, 16.121], [7.802, 8.322, 18.206], [7.443, 3.645, 19.443], [0.052, 2.194, 18.088]]}, "structure_after_r2SCAN": {"cell_angstrom": [10.5, 10.5, 29.0], "elements": "Si O O Si O O Si O O O O O O O O O O O Si Si O Si O O O O Si Si O O Si O O Si Si O Si O Si Si O O O O Si Si O O O O O O O Si Si O O O Si Si Si O O Si O O O Si O O O Si O Hf Hf O Hf O O O Hf O O Hf O O O O O O Hf Hf Hf O O O O Hf O Hf Hf O O Hf Hf O O Hf O Hf Hf O Hf O Hf O Hf O O O O O Hf O O Hf O O O Hf O O O O O O O O O O O Hf O Hf O O O O Yb O Ba O Yb Yb Yb Yb Ba O Yb O O O O", "tags": "1101100101110010011011110110010001000101000001111001001000110110100010101112221221122122211212112222111212211222211211112211221211212112212211121111111111111111111", "positions_angstrom": [[5.147, 9.762, 10.946], [3.789, 6.68, 9.724], [6.627, 9.704, 5.381], [9.258, 2.005, 12.97], [1.327, 5.137, 13.336], [6.718, 4.893, 7.575], [4.509, 2.993, 8.288], [5.864, 2.941, 9.186], [7.6, 8.615, 7.673], [9.958, 1.136, 11.769], [9.138, 5.869, 11.713], [6.429, 9.747, 9.923], [5.556, 5.339, 5.238], [1.045, 4.351, 5.898], [3.93, 9.856, 9.866], [8.348, 3.036, 8.238], [1.243, 9.675, 5.512], [7.498, 4.563, 10.22], [2.25, 4.958, 12.009], [0.204, 8.68, 6.288], [4.98, 8.24, 11.561], [5.02, 8.811, 15.363], [1.861, 0.266, 12.548], [5.534, 5.807, 11.826], [4.457, 6.346, 7.357], [8.41, 3.314, 12.319], [4.385, 6.752, 11.228], [7.862, 9.688, 6.458], [9.864, 2.401, 6.201], [1.677, 4.769, 10.49], [4.021, 10.445, 8.398], [7.293, 3.114, 5.79], [2.915, 6.08, 5.265], [0.95, 3.429, 9.849], [3.371, 5.82, 8.42], [4.822, 3.277, 6.708], [7.117, 3.914, 8.819], [8.959, 9.853, 9.486], [1.555, 5.878, 6.154], [8.811, 4.393, 11.172], [3.652, 4.265, 8.838], [3.831, 10.454, 5.277], [1.917, 5.953, 7.735], [3.85, 1.557, 8.487], [6.113, 4.17, 6.236], [1.004, 0.8, 11.327], [7.836, 7.541, 10.098], [8.442, 8.209, 12.584], [5.235, 0.399, 12.013], [1.891, 1.73, 6.13], [5.171, 9.845, 7.416], [1.566, 2.175, 10.635], [8.015, 0.734, 6.946], [0.844, 2.901, 6.635], [8.995, 7.432, 11.265], [9.223, 9.119, 5.78], [2.683, 10.059, 7.562], [0.941, 3.118, 8.248], [10.454, 9.22, 9.462], [7.637, 8.936, 9.274], [2.395, 0.167, 6.075], [6.743, 5.997, 14.895], [4.456, 7.736, 14.241], [8.362, 2.306, 6.767], [0.983, 10.263, 10.073], [4.749, 7.971, 5.358], [0.517, 7.113, 5.897], [4.431, 6.442, 5.743], [10.357, 7.938, 10.506], [0.293, 8.938, 7.895], [9.929, 3.726, 10.263], [5.069, 9.499, 5.817], [5.25, 7.924, 16.747], [6.462, 1.799, 19.488], [8.87, 9.257, 19.376], [3.686, 9.07, 21.761], [4.804, 7.321, 22.05], [6.169, 0.318, 23.522], [3.179, 9.209, 18.134], [3.685, 5.575, 21.761], [4.802, 0.32, 22.047], [3.126, 3.654, 12.44], [2.127, 7.272, 19.374], [7.467, 9.064, 23.15], [3.686, 2.072, 21.759], [10.01, 7.468, 20.02], [8.937, 5.567, 21.762], [6.213, 2.064, 21.564], [8.612, 0.314, 23.572], [3.551, 4.293, 15.157], [0.71, 5.824, 19.531], [2.219, 9.068, 23.154], [7.281, 7.172, 16.55], [3.362, 3.822, 23.574], [5.598, 1.642, 17.654], [4.588, 5.234, 17.794], [8.611, 3.813, 23.571], [4.801, 3.823, 22.047], [8.616, 7.316, 23.578], [7.464, 2.064, 23.148], [2.841, 4.3, 17.153], [10.336, 0.073, 20.016], [0.12, 9.078, 18.037], [2.216, 2.07, 23.149], [3.81, 7.268, 18.193], [0.92, 3.821, 23.523], [8.938, 9.064, 21.761], [1.455, 9.307, 19.514], [1.437, 8.071, 14.846], [10.056, 7.316, 22.053], [10.052, 3.816, 22.048], [0.967, 9.059, 21.57], [7.467, 5.565, 23.15], [10.366, 0.033, 15.261], [3.913, 0.643, 18.168], [3.368, 7.323, 23.58], [1.348, 2.436, 19.41], [8.943, 7.783, 15.587], [2.461, 6.392, 16.752], [2.284, 0.636, 19.496], [6.215, 9.062, 21.566], [6.174, 7.316, 23.524], [10.449, 1.96, 15.97], [10.266, 5.809, 17.782], [6.17, 3.819, 23.522], [2.216, 5.571, 23.153], [2.038, 1.59, 15.213], [0.963, 2.064, 21.566], [4.972, 3.673, 19.981], [2.004, 3.297, 14.267], [6.214, 5.566, 21.565], [8.748, 2.91, 16.211], [0.964, 5.564, 21.568], [10.278, 3.915, 19.926], [4.874, 0.523, 19.884], [3.362, 0.322, 23.572], [8.936, 2.063, 21.758], [6.592, 8.949, 14.839], [0.925, 7.315, 23.529], [0.921, 0.32, 23.523], [2.905, 2.378, 17.829], [6.004, 5.172, 19.356], [5.016, 6.992, 19.736], [10.052, 0.315, 22.048], [3.044, 6.404, 12.121], [8.17, 1.101, 13.707], [7.322, 5.522, 17.656], [4.04, 10.056, 15.557], [0.277, 7.551, 16.598], [2.066, 4.386, 19.022], [5.57, 2.807, 12.02], [7.773, 0.384, 19.398], [2.01, 10.112, 14.536], [2.744, 6.499, 14.571], [6.447, 7.176, 13.302], [8.667, 9.566, 14.361], [6.278, 3.604, 15.962], [10.471, 2.623, 13.86], [9.091, 3.997, 18.028], [1.122, 3.848, 15.998], [7.808, 8.324, 18.052], [7.411, 3.566, 19.213], [0.094, 2.16, 17.948]]}, "run_times": ["melt and quench of 2 cells with the learned potential PET-MAD, 64 runs (163 atoms): 3,443 to 9,035 s each on 4 vCPUs (AMD EPYC, Intel Xeon).", "r²SCAN relaxation in VASP, 128 runs (163 atoms): 1,469 to 5,126 s each on 16 vCPUs (AMD EPYC, Intel Xeon).", "HSE06 single point in VASP, 4 runs (163 atoms): 1,320 to 2,649 s each on 16 vCPUs (AMD EPYC, Intel Xeon)."]}